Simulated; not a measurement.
{"formula": "Tb2O(SeO3)2", "space_group": "P4_2/ncm", "property": "band gap", "method": {"name": "HSE06, without phonons or spin–orbit coupling", "program": "our DFT code", "known_error": "In our tests on crystals other than halides to which it gave 4 to 6 eV, HSE06 missed 14 measured band gaps by 0.4 eV on average, nearly always too narrow, and 28 edges of absorption by as much, either way."}, "notes": ["Real 4f levels can lie within the gap, and absorb light below it.", "The remaining notes are on the crystal's structure and ground state.", "Tb is calculated as trivalent, with its 4f electrons held in the core, so their moment and levels are left out. Its PAW file is pslibrary's, regenerated with an added f projector that was set by agreement with VASP."], "structure": {"origin_choice": 2, "cell": {"a": 10.602, "c": 5.218}, "sites": [["Tb", "8g", 0.1279, 0.8721, 0.5], ["Se", "8i", 0.128, 0.128, 0.0353], ["O", "4b", 0.75, 0.25, 0.75], ["O", "8i", 0.0648, 0.0648, 0.3079], ["O", "16j", 0.0024, 0.6794, 0.6269]], "relaxed_in": "r²SCAN", "starting_structure": "a measured one from the Crystallography Open Database"}, "values": {"band_gap_eV": 4.63, "gap_type": "direct", "valence_top_at": "Γ", "conduction_bottom_at": "Γ", "least_direct_gap_eV": 4.63}, "ground_state": {"method": "r²SCAN", "program": "our DFT code", "energy_above_hull_meV_per_atom": 0, "band_gap_eV": 3.66, "magnetic_order_without_4f_moments": "none"}, "notes_on_the_results": {"notes": ["The remaining notes are on the crystal's structure and ground state.", "Tb's filled 4f level can really lie above the anions' bands, and narrow the gap greatly. Tb₂O₃'s measured optical gap is 3.8 eV (quoted by Gillen et al., arXiv:1208.0503), while in our test HSE06 gave 5.1 with Tb's 4f shell frozen."]}, "run_times": {"this_property": ["Our DFT code, HSE06 single point with band energies (44 atoms, 8 k-points, bands at 2 k-points): 4.3 min on 16 vCPUs (AMD EPYC)."]}}